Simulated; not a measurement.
{"formula": "Mn2PdTe6", "space_group": "P-31m", "property": "orbital make-up of the electronic states", "method": {"name": "r²SCAN+rVV10, with Löwdin's projections of the states", "program": "our DFT code", "known_error": "In our tests on 61 crystals, our DFT code and VASP agreed within 0.05 eV on a centre and 1 point on a share nine times in ten, but another choice of orbitals often changes a share by 10 to 60% of itself, and typically moves a centre by 0.1 eV, or by 0.3 for an early metal's d and 0.7 for a metal's p."}, "notes": ["Our DFT code projects the states on free atoms' orbitals, made orthogonal by Löwdin's method, and our own script averages over energy, so counts and shares are approximate.", "A shell's centre is the mean energy of the middle 80% of its filled states, over all its element's atoms, and its marks are the means around their 10% and 90% points. Its count includes its share of the bonds, so a formally empty shell has one too.", "Energies are from the Fermi level, and states are counted down to −12 eV, or −17 for Te 5s and Te 5p. A shell may have gaps between its marks, so its centre is a mean and needn't be a level. Weight in a distant band can pull a mark far out, and the centre too.", "Densities of states are of both spins, and are converged to about 5%, except beside narrow peaks and in dips. Those at the Fermi level are averaged over about 0.1 eV, so beside a steep edge they take in its tail.", "The rest of the states lies in shells that aren't named, such as most elements' outer s, or in no orbital, as between the atoms. Most metals' empty p shells aren't projected on, so their neighbours' counts and shares take in part of that weight.", "These states are calculated without spin–orbit coupling, which would split Te 5p.", "The remaining notes are on the crystal's structure and ground state.", "r²SCAN+rVV10 can give a metal moments that are too large, or that the real one lacks, and can choose the wrong order."], "structure": {"cell": {"a": 6.879, "c": 5.649}, "sites": [["Mn", "2c", "1/3", "2/3", 0], ["Pd", "1a", 0, 0, 0], ["Te", "6k", 0.3333, 0, 0.2577]], "relaxed_in": "r²SCAN+rVV10", "starting_structure": "a calculated one from the Alexandria database"}, "values": {"filled_shells": {"Mn 3d": {"electrons_per_atom": 5.5, "centre_eV": -3.38, "lower_mark_eV": -4.6, "upper_mark_eV": -1.6}, "Pd 4d": {"electrons_per_atom": 9.1, "centre_eV": -3.86, "lower_mark_eV": -5.2, "upper_mark_eV": -2.2}, "Te 5s": {"electrons_per_atom": 1.9, "centre_eV": -11.47, "lower_mark_eV": -12.5, "upper_mark_eV": -7.8}, "Te 5p": {"electrons_per_atom": 4.3, "centre_eV": -3.08, "lower_mark_eV": -5.3, "upper_mark_eV": -0.9}}, "states_at_the_fermi_level_per_eV_per_atom": 0.39, "mean_states_per_eV_per_atom_in_ranges_from_the_fermi_level": {"−1.5 to 0 eV": 0.52, "−0.3 to 0 eV": 0.36, "0 to 0.3 eV": 0.42, "0 to 1.5 eV": 0.61}, "shares_at_the_fermi_level_percent": {"Te 5p": 73, "Mn 3d": 13, "Pd 4d": 6, "Te 5s": 3, "the rest": 4}, "states_at_the_fermi_level_per_eV_per_atom_of_its_element": {"Mn 3d": 0.24, "Pd 4d": 0.22, "Te 5s": 0.016, "Te 5p": 0.43}}, "ground_state": {"method": "r²SCAN+rVV10", "program": "our DFT code", "energy_above_hull_meV_per_atom": 25, "magnetic_order": "ferromagnetic"}, "notes_on_the_results": {"notes": ["Within 1.5 eV of the Fermi level the density of states, per eV and atom and averaged over about 0.1 eV, is highest (1.01) at +1.40 eV. Within 1.5 eV of the Fermi level it is lowest (0.36) at −0.15 eV."]}, "run_times": {"this_property": ["Our DFT code, r²SCAN+rVV10 single point with density of states (9 atoms, 252 k-points, 1,452-point k-mesh for the density of states, spin-polarised): 45 s on 16 vCPUs (AMD EPYC)."]}}